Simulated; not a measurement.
{"formula": "Ba2YAlS5", "space_group": "Cmc2_1", "property": "piezoelectric response", "method": {"name": "r²SCAN+rVV10, from the Berry phases and stresses of strained cells, the Born charges and the vibrations at Γ, at 0 K, with the response to a field in r²SCAN", "program": "dft", "known_error": "In our tests of r²SCAN on three crystals like wurtzite, d₃₃ was 2 to 20% from the measured one, and a soft crystal's coefficients, or those whose electrons' and atoms' parts largely cancel, can be much further off."}, "notes": ["The coefficients are the independent ones of one domain, in Voigt's notation, with x along a and y in the plane of a and b. e is for a held strain, and d for a free crystal. Both change sign in the inverted crystal.", "The remaining notes are on the crystal's structure and ground state.", "The gap in r²SCAN+rVV10 is typically 20 to 30% too narrow, by our tests."], "caution": "Some of these results are doubtful; see the notes after them.", "values": {"largest_longitudinal_e_C_per_m2": 0.14, "largest_longitudinal_d_pC_per_N": 4.7, "largest_shear_d_pC_per_N": 10.2, "size_of_hydrostatic_d_pC_per_N": 1.7, "largest_longitudinal_g_mV_m_per_N": 46.6, "largest_thickness_coupling_k2_percent": 0.3, "largest_shear_thickness_coupling_k2_percent": null, "largest_clamped_film_e31f_C_per_m2": 0.3, "largest_harvesting_figure_GPa": 0.94, "e_C_per_m2": {"e15": 0.04, "e24": 0.06, "e31": -0.06, "e32": 0.27, "e33": -0.07}, "d_pC_per_N": {"d15": 1.1, "d24": 3.2, "d31": -1.2, "d32": 7.7, "d33": -4.7}, "elastic_constants_GPa": {"C11": 105, "C12": 30.1, "C13": 34.0, "C22": 62.1, "C23": 36.5, "C33": 64.5, "C44": 19.3, "C55": 39.9, "C66": 32.0}}, "structure": {"cell": {"a": 4.031, "b": 17.928, "c": 12.94}, "sites": [["Ba", "4a", 0, 0.1174, 0], ["Ba", "4a", 0, 0.1299, 0.3568], ["Y", "4a", 0, 0.2037, 0.6562], ["Al", "4a", 0, 0.4431, 0.258], ["S", "4a", 0, 0.042, 0.6654], ["S", "4a", 0, 0.2963, 0.0182], ["S", "4a", 0, 0.3196, 0.3042], ["S", "4a", 0, 0.349, 0.6761], ["S", "4a", 0, 0.498, 0.9069]], "relaxed_in": "r²SCAN+rVV10", "starting_structure": "a calculated one from the Alexandria database"}, "ground_state": {"method": "r²SCAN+rVV10", "program": "dft", "energy_above_hull_meV_per_atom": 24, "magnetic_order": "none"}, "notes_on_the_results": {"notes": ["The longitudinal e is largest in size along (x, y, z) = (0.00, 0.85, 0.53), at +0.14 C/m². Of that, −0.14 comes from the electrons with the atoms held, and +0.28 from the atoms' shifts.", "A plate's most nearly longitudinal thickness vibration has a coupling k² of up to 0.3%, with the plate's normal along (x, y, z) = (0.00, 0.85, 0.52). Along it, the static permittivity with the cell held is 11.0, and the stiffness against stretching is 67 GPa. A shear thickness vibration's k² is too unsure to count as a result, since a small error in the forces would change it by more than a quarter.", "In a film that its substrate holds in the plane, the transverse coefficient e₃₁,f, which is the charge on its faces for a stretch in the plane, is up to 0.30 C/m² in size, with the film's normal along c. With that normal, e₃₁,f is +0.30 C/m² for a stretch along (x, y, z) = (0.00, 1.00, 0.00), against −0.03 for one across that. Of the +0.30, −0.06 comes from the electrons with the atoms held, and +0.36 from the atoms' shifts, to which the vibration at 263 cm⁻¹ (79% S and 21% Y, by kinetic energy) gives +0.28. The harvesting figure e₃₁,f²/ε is up to 0.94 GPa, with the normal along c, where the film's relative permittivity is 11.1.", "In size, the largest longitudinal d is 4.7 pC/N, along c. The largest voltage coefficient g of a plate with electrodes on its faces, which is d over the free crystal's permittivity, both along its normal, is 46.6 mV m/N, along c. The largest shear coefficient of any cut is 10.2 pC/N in size, with the field along (x, y, z) = (0.00, 0.55, 0.84), and the shear in a plane that contains the field. The hydrostatic coefficient, which is the polarisation that an equal pressure on all sides gives, is 1.7 pC/N in size. For a field along the polar axis, in whichever sense gives the larger result, the least of the three principal strain coefficients is −4.7 pC/N.", "Those oversensitive figures came out as follows: the shear k² 1.4%."]}, "run_times": {"this_property": ["r²SCAN+rVV10 finite-difference Γ-point phonons with their ground state (18 atoms, 40 k-points): 4.2 min on 16 vCPUs (Intel Xeon).", "r²SCAN DFPT permittivity and Born charges with their ground state (18 atoms, 40 k-points, further k-points of its own for the field's response): 29 s on 16 vCPUs (AMD EPYC).", "r²SCAN+rVV10 single point with Berry-phase polarisation, 7 runs (18 atoms, 72 k-points): 13 to 26 s each on 16 vCPUs (Intel Xeon), summing to 2.2 min.", "Together these used 1.8 vCPU-hours."]}}